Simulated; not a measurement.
{"formula": "C18H12CrN3O2", "space_group": "P-1", "property": "relaxed structure and formation energy", "method": {"name": "r²SCAN+rVV10", "program": "dft", "known_error": "On molecular and organic crystals with hydrogen in our tests, none with a Hubbard U, it put 14 formation energies 0.1 eV per atom below their measured enthalpies, and made volumes 5% too small, on average. Its competing phases and elements may have used any of our builds. Put on one zero, their energies agreed within 0.13 meV per atom in nine of ten, but about one magnetic run in fifty ended in another state."}, "notes": ["The hull is built from a list of measured and predicted phases of these elements, in the same method. Most of those were relaxed by a learned potential and then loosely by DFT, which in a few left the potential's cell as it was.", "In our tests the cohesive energies of 22 transition metals missed by 0.4 eV per atom on average, and a compound carries its elements' errors in proportion.", "The formation energy leaves out zero-point energy, which matters with so much hydrogen.", "The cohesive energy is relative to free atoms, and not to free molecules.", "An organic compound can lie far above the hull and still keep, since its bonds change only over high barriers.", "The groups are judged by their atoms' distances, and leave out bonds to metals.", "A label such as N1 counts that element's sites, in the structure's order.", "Our list of phases has no other structure of this formula, so none was compared.", "Without a U, the gap in r²SCAN+rVV10 of a compound with moments on an open d shell can be several times too narrow.", "r²SCAN+rVV10 can choose the wrong magnetic order, or give one to a crystal that really has none."], "caution": "Some of these results are doubtful; see the notes after them.", "structure": {"cell": {"a": 7.109, "b": 8.138, "c": 12.974, "alpha": 80.45, "beta": 76.49, "gamma": 74.74}, "sites": [["N", "2i", 0.0117, 0.3601, 0.1797], ["N", "2i", 0.2212, 0.9927, 0.6266], ["N", "2i", 0.3669, 0.7166, 0.7738], ["H", "2i", 0.0768, 0.4387, 0.7311], ["H", "2i", 0.1245, 0.7421, 0.1374], ["H", "2i", 0.2122, 0.6176, 0.4119], ["H", "2i", 0.2203, 0.917, 0.9848], ["H", "2i", 0.2268, 0.1658, 0.7228], ["H", "2i", 0.2792, 0.8203, 0.2509], ["H", "2i", 0.2923, 0.3911, 0.5702], ["H", "2i", 0.3214, 0.1081, 0.2631], ["H", "2i", 0.3341, 0.6221, 0.9705], ["H", "2i", 0.3283, 0.325, 0.384], ["H", "2i", 0.4316, 0.0683, 0.8469], ["H", "2i", 0.4501, 0.3653, 0.8591], ["Cr", "2i", 0.1692, 0.7926, 0.7365], ["C", "2i", 0.0155, 0.5153, 0.1958], ["C", "2i", 0.1143, 0.122, 0.084], ["C", "2i", 0.1273, 0.2907, 0.0911], ["C", "2i", 0.1324, 0.6132, 0.1222], ["C", "2i", 0.214, 0.7893, 0.5199], ["C", "2i", 0.2269, 0.0445, 0.9949], ["C", "2i", 0.2308, 0.7427, 0.4195], ["C", "2i", 0.2372, 0.9554, 0.5262], ["C", "2i", 0.2406, 0.1442, 0.6409], ["C", "2i", 0.2465, 0.5472, 0.0303], ["C", "2i", 0.249, 0.3803, 0.0122], ["C", "2i", 0.2692, 0.8589, 0.3284], ["C", "2i", 0.2754, 0.0725, 0.4349], ["C", "2i", 0.2773, 0.2687, 0.5548], ["C", "2i", 0.2908, 0.0205, 0.3341], ["C", "2i", 0.2953, 0.2329, 0.4524], ["C", "2i", 0.3467, 0.1335, 0.9155], ["C", "2i", 0.3594, 0.2975, 0.9218], ["O", "2i", 0.0042, 0.9479, 0.8362], ["O", "2i", 0.177, 0.6918, 0.6107]], "relaxed_in": "r²SCAN+rVV10", "before_relaxation": {"source": "a measured one from the Crystallography Open Database", "space_group": "P-1", "cell": {"a": 7.245, "b": 8.171, "c": 13.161, "alpha": 80.52, "beta": 75.72, "gamma": 75.13}, "sites": [["N", "2i", 0.0135, 0.3614, 0.1789], ["N", "2i", 0.2208, 0.9933, 0.6267], ["N", "2i", 0.358, 0.718, 0.7713], ["H", "2i", 0.0728, 0.4434, 0.7437], ["H", "2i", 0.1276, 0.722, 0.1357], ["H", "2i", 0.2173, 0.6347, 0.4144], ["H", "2i", 0.218, 0.9394, 0.9874], ["H", "2i", 0.2337, 0.162, 0.7092], ["H", "2i", 0.2689, 0.8341, 0.2667], ["H", "2i", 0.2894, 0.3749, 0.5698], ["H", "2i", 0.3194, 0.0869, 0.2815], ["H", "2i", 0.3235, 0.618, 0.9791], ["H", "2i", 0.328, 0.3092, 0.3995], ["H", "2i", 0.4177, 0.0854, 0.8602], ["H", "2i", 0.4387, 0.3648, 0.8715], ["Cr", "2i", 0.1615, 0.7945, 0.7355], ["C", "2i", 0.0174, 0.5164, 0.1943], ["C", "2i", 0.1153, 0.1241, 0.0834], ["C", "2i", 0.1279, 0.2926, 0.0905], ["C", "2i", 0.1324, 0.6151, 0.1209], ["C", "2i", 0.2111, 0.7913, 0.5208], ["C", "2i", 0.2261, 0.0478, 0.9949], ["C", "2i", 0.2266, 0.746, 0.4219], ["C", "2i", 0.2368, 0.9563, 0.5271], ["C", "2i", 0.2418, 0.1438, 0.6404], ["C", "2i", 0.2454, 0.5493, 0.0299], ["C", "2i", 0.2477, 0.3826, 0.0121], ["C", "2i", 0.2656, 0.8622, 0.3314], ["C", "2i", 0.2756, 0.0729, 0.437], ["C", "2i", 0.2798, 0.2681, 0.5553], ["C", "2i", 0.2896, 0.0219, 0.3371], ["C", "2i", 0.2969, 0.2325, 0.4543], ["C", "2i", 0.3456, 0.1372, 0.9158], ["C", "2i", 0.3581, 0.3004, 0.9222], ["O", "2i", 0.0013, 0.9474, 0.8368], ["O", "2i", 0.1725, 0.6936, 0.6108]]}}, "values": {"formation_energy_eV_per_atom": -0.117, "energy_above_hull_meV_per_atom": 242, "cohesive_energy_eV_per_atom": 5.41, "band_gap_eV": 1.86, "gap_is_direct": false, "least_direct_gap_eV": 1.89, "density_g_per_cm3": 1.68, "volume_Å3_per_atom": 9.72, "magnetic_order": "ferromagnetic", "kind_of_order_is_decided_in_this_method": false, "net_moment_μB_per_formula_unit": 1.0, "covalent_groups_of_non_metals_per_formula_unit": {"C9H6NO": 2}, "dimensions_of_bonding": 0, "is_polar": false, "nearest_neighbours_Å": {"H–C": 1.08, "C–O": 1.32, "N–C": 1.32, "C–C": 1.38, "N–Cr": 1.53}, "neighbours": {"N1 and N2": "2 C at 1.32 to 1.36 Å (120° apart) and 1 Cr at 2.03 Å", "N3": "1 Cr at 1.53 Å", "H1, H2, H3, H4, H5, H6, H7, H8, H9, H10, H11 and H12": "1 C at 1.08 to 1.09 Å", "Cr": "3 N (1 at 1.53 and 2 at 2.03 Å) and 2 O at 1.92 and 1.93 Å [CrN₃O₂ square pyramid]", "C1 and C9": "1 H at 1.08 Å, 1 N at 1.32 Å and 1 C at 1.40 Å (N–C–C 122°)", "C2 and C5": "1 O at 1.32 Å and 2 C at 1.39 to 1.42 Å", "C3 and C8": "1 N at 1.36 Å and 2 C at 1.41 to 1.42 Å", "C4, C6, C7, C10, C12, C14, C15, C16, C17 and C18": "1 H at 1.08 to 1.09 Å and 2 C at 1.38 to 1.41 Å (C–C–C 119 to 123°)", "C11 and C13": "3 C at 1.41 Å", "O1 and O2": "1 C at 1.32 Å and 1 Cr at 1.92 to 1.93 Å (C–O–Cr 115°)"}, "lowest_mixture_of_other_formulas": [{"formula": "C", "share_of_atoms": 0.486}, {"formula": "NH3", "space_group": "P2_13", "share_of_atoms": 0.333, "formation_energy_eV_per_atom": -0.365, "structure_is_from": "the Materials Project"}, {"formula": "CrO(OH)", "space_group": "Pmn2_1", "share_of_atoms": 0.111, "formation_energy_eV_per_atom": -1.982, "structure_is_from": "the Materials Project"}, {"formula": "CH4", "space_group": "I-43m", "share_of_atoms": 0.069, "formation_energy_eV_per_atom": -0.258, "structure_is_from": "the Materials Project"}], "energy_above_that_mixture_meV_per_atom": 242}, "measured": ["Measured at 122 K: a = 7.245 Å, b = 8.171 Å, c = 13.161 Å, α = 80.52°, β = 75.72° and γ = 75.13° (Inorganic Chemistry, 2003; COD 4312504). The relaxed volume is 3.5% smaller. In the measured cell, the relaxed fractional coordinates put every atom but H within 0.08 Å of its measured place, and every H within 0.28 Å. A measured place of H is often rough, above all where it was found with X-rays, which hardly see H and put it too near the atom that it is bonded to."], "notes_on_the_results": {"notes": ["DFT reaches this structure both by itself and after a learned potential has taken the relaxation's first steps. No distortion of lower symmetry was looked for, except any that an order of spins or orbitals brings, so the crystal may be unstable against one.", "The strongest bonds, judged by their lengths, form separate CrC₁₈O₂N₃H₁₂ groups, and the shortest contact between those is H–H at 2.20 Å. Between atoms other than H it is C–O at 3.17 Å.", "The formation energy is relative to N₂ molecules, H₂ molecules, antiferromagnetic bcc Cr, graphite and O₂ molecules.", "The magnetic order is undecided, since the lowest states are too close to rank with confidence. The spins lie 7.1 Å or more apart and hardly couple, so they would be paramagnetic at all but the lowest temperatures.", "The band gap runs from the top of the valence bands at a point near k = (0.26, −0.24, 0.14) in the majority spin to the bottom of the conduction bands at the zone-boundary point k = (0.5, 0, 0.5) in the other. At their nearest, the two edges' k-points lie 0.28 Å⁻¹ apart. The least direct gap within one spin lies at the zone-boundary point k = (0.5, 0, 0.5). Here k is in the reciprocal axes of the conventional cell."]}, "run_times": {"relaxation_and_ground_state": ["The learned potential PET-OMat, first guess at the structure, which DFT may not use (72 atoms): 69 s on 4 vCPUs (AMD EPYC).", "r²SCAN+rVV10 single point, 25 runs: from 8 s (72 atoms, 12 k-points, light settings) to 53 s (144 atoms, 6 k-points, spin-polarised, light settings) on 16 vCPUs, summing to 7.5 min.", "r²SCAN+rVV10 relaxation, 5 runs (72 atoms, spin-polarised): from 21 s (18 k-points, 2 steps) to 89 s (18 k-points, 14 steps) on 16 vCPUs (AMD EPYC), summing to 4.9 min.", "r²SCAN+rVV10 single point with band energies, 3 runs (72 atoms, 72 k-points, spin-polarised): from 44 s (bands at 15 k-points) to 2.3 min (bands at 97 k-points) on 16 vCPUs (AMD EPYC), summing to 4.3 min.", "Together these used 4.5 vCPU-hours."]}}